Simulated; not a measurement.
{"formula": "Tl3OsF8", "space_group": "P6_3mc", "property": "effective masses", "method": {"name": "r²SCAN without spin–orbit coupling or phonons, as the bare bands' conductivity masses, averaged over each edge's carriers at 300 K", "program": "The DFT code and BoltzTraP2 26.3.1"}, "notes": ["A carrier's mass is the harmonic mean over directions.", "The distance to the next band is the least at one k-point, among the states within 0.1 eV of the edge.", "The masses are averaged over magnetic domains.", "Spin–orbit coupling on its heavy atoms can change the masses markedly.", "The moments are held in their order, which a real crystal may have lost at 300 K. Another order, even of nearly the same energy, can halve or double a heavy mass.", "Values are capped at 50 mₑ. A heavier mass is only rough, and the interpolation's noise can make it far too light.", "The remaining notes are on the crystal's structure and ground state.", "With spin–orbit coupling a gap in r²SCAN is usually too narrow, so it needn't be nearer the real one than the gap without.", "The magnetic orders were compared without spin–orbit coupling, which is strong on Os, and can change which is lowest.", "r²SCAN can choose the wrong magnetic order, or give one to a crystal that really has none."], "caution": "Some of these results are doubtful; see the notes after them.", "values": {"electron_mass_mₑ": 13, "electron_masses_by_direction_mₑ": {"in the ab plane": 9.0, "along c": "over 50"}, "electron_density_of_states_mass_mₑ": 18, "effective_density_of_conduction_states_at_300_K_per_cm3": 1.9e+21, "distance_to_the_next_conduction_band_of_its_spin_eV": 0.0, "hole_mass_mₑ": 3.5, "hole_masses_by_direction_mₑ": {"in the ab plane": 7.6, "along c": 1.7}, "hole_density_of_states_mass_mₑ": 6.2, "effective_density_of_valence_states_at_300_K_per_cm3": 3.9e+20, "distance_to_the_next_valence_band_of_its_spin_eV": 0.0}, "structure": {"cell": {"a": 8.192, "c": 7.37}, "sites": [["Tl", "6c", 0.1567, 0.8433, 0], ["Os", "2b", "1/3", "2/3", 0.4771], ["F", "2a", 0, 0, 0.2693], ["F", "2b", "1/3", "2/3", 0.9783], ["F", "6c", 0.2227, 0.7773, 0.6209], ["F", "6c", 0.4439, 0.5561, 0.3335]], "relaxed_in": "r²SCAN", "starting_structure": "a calculated one from the Alexandria database"}, "ground_state": {"method": "r²SCAN", "program": "dft", "energy_above_hull_meV_per_atom": 40, "magnetic_order": "antiferromagnetic"}, "notes_on_the_results": {"notes": ["Electrons: 8.96 mₑ in the ab plane and over 500 along c, with a harmonic mean of 13.3. Their density-of-states mass, with all bands and valleys, is 17.7 mₑ. Two bands of one spin meet at the edge, to within 5 meV.", "The gap of these bands, 0.90 eV, is well under HSE06's, 1.68, so their edges may be other states than the real ones, or have other shapes.", "The magnetic cell is twice as large as the crystal's primitive cell. That folds the bands, so the next band can be the same one, brought from another wavevector.", "The remaining notes are on the crystal's structure and ground state.", "The ground state's band edges weren't searched for again with spin–orbit coupling, so its gap with that may be too wide.", "Without a U, the gap in r²SCAN of a compound with moments on an open d shell can be several times too narrow."], "on_the_method": {"known_error": "We have no test on magnets or on bands as narrow as its electrons' and holes', whose masses depend strongly on the functional, and whose real carriers often hop as small polarons."}}, "run_times": {"this_property": ["r²SCAN single point with band energies, 9 runs (48 atoms, 108 k-points, spin-polarised): from 2.4 min (bands at 1 k-point) to 13 min (bands at 180 k-points) on 16 vCPUs (Intel Xeon), summing to 64 min.", "BoltzTraP2, band interpolation and Boltzmann transport (48 atoms, 26 bands, 494 irreducible k-points): 15 s on 4 vCPUs (Intel Xeon).", "Together these used 17 vCPU-hours."]}}